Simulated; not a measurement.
{"formula": "Y3CSe", "space_group": "C2/c", "property": "electric field gradients and quadrupole couplings", "method": {"name": "r²SCAN", "program": "dft", "known_error": "In our tests on 74 crystals, none a known magnet or with a U, 83 quadrupole couplings lay typically 10% from the measured ones, but small ones can be far off, and in four salts with nearly degenerate d orbitals Fe's Mössbauer splittings were mostly 1.6 to 3 times too large."}, "notes": ["The gradients are for atoms at rest. Vzz is the tensor's principal value of largest size. A site's number counts its element's sites in the structure's order.", "The gradients are those of the magnetic state, whose order, uneven filling of the orbitals or slight distortion can give a site a gradient or an asymmetry that the structure's symmetry forbids. Where it makes a site's atoms differ, the largest is given."], "caution": "Some of these results are doubtful; see the notes after them.", "values": {"sites": {"Y1": {"Vzz_1e21_V_per_m2": 3.96, "asymmetry": 0.31}, "Y2": {"Vzz_1e21_V_per_m2": 7.08, "asymmetry": 0.98}, "Y3": {"Vzz_1e21_V_per_m2": -10.4, "asymmetry": 0.53}, "C1": {"Vzz_1e21_V_per_m2": 0.24, "asymmetry": 0.31, "Vzz_axis": "towards a neighbouring Y"}, "C2": {"Vzz_1e21_V_per_m2": -0.33, "asymmetry": 0.83, "Vzz_axis": "at 58° to its shortest bond (to Y)"}, "Se": {"Vzz_1e21_V_per_m2": 1.49, "asymmetry": 0.32}}}, "structure": {"cell": {"a": 13.036, "b": 11.334, "c": 6.505, "beta": 98.37}, "sites": [["Y", "8f", 0.104, 0.0819, 0.1103], ["Y", "8f", 0.103, 0.2381, 0.6107], ["Y", "8f", 0.111, 0.3983, 0.1316], ["C", "4e", 0, 0.252, 0.25], ["C", "4e", 0, 0.921, 0.25], ["Se", "8f", 0.2459, 0.4179, 0.5133]], "relaxed_in": "r²SCAN", "starting_structure": "a calculated one from the Alexandria database"}, "ground_state": {"method": "r²SCAN", "program": "dft", "energy_above_hull_meV_per_atom": 54, "magnetic_order": "ferromagnetic"}, "notes_on_the_results": {"notes": ["By Löwdin's projections, C1's p orbital along the axis of Vzz holds 1.16 electrons, and the two across it 1.17 each on average; C2's p orbital along the axis of Vzz holds 1.17 electrons, and the two across it 1.16 each on average. These counts move charge from anions to cations, so they compare only between sites with like neighbours, and to about 0.03 electron. In our tests an imbalance of under 0.2 electron followed the gradient poorly.", "At Y1, Y2, Y3 and Se, a coarser mesh of k-points may change the gradient by up to a quarter, or by 0.04 × 10²¹ V/m² where it is small.", "Where the asymmetry is near 1, Vzz's sign and axis say little.", "The remaining notes are on the crystal's structure and ground state.", "DFT often gives a metal weak moments that the real one lacks, so this one's may not be real."]}, "run_times": {"this_property": ["r²SCAN single point with electric field gradients, 2 runs (20 atoms, spin-polarised): 59 s (192 k-points) and 3.0 min (384 k-points) on 16 vCPUs (AMD EPYC).", "r²SCAN single point (20 atoms, 192 k-points, spin-polarised): 3.7 min on 16 vCPUs (Intel Xeon).", "Together these used 2.0 vCPU-hours."]}}